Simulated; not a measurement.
{"formula": "YGaS3", "space_group": "Ama2", "property": "point defect", "of": {"defect": "Ni on Ga's site"}, "method": {"name": "r²SCAN+rVV10 supercell at one k-point, searched from several starting structures in PBEsol, corrected for its size, and set against HSE06's band edges", "program": "VASP 6.6.1, with our DFT code for the band edges and the permittivity, and pydefect 0.10.1 for the correction", "known_error": "Twenty-nine levels of Ti to Cu, nearly all in tetrahedral semiconductors, were 0.2 eV from measured ones on average, but both in gaps of over 3.5 eV were 0.8 too high; formation energies were 0.5 eV off for Schottky and Frenkel pairs, nearly all in halides, and a like calculation of neutral oxygen vacancies was 0.8 eV off."}, "notes": ["Charges from +1 to −3 were calculated, in a supercell of 50 atoms whose images lie 10.0 Å apart. There, at one mean-value k-point, away from Γ, VASP relaxed 25 defect structures with PBEsol, and then, with r²SCAN+rVV10, the best at each charge that the defect held. A relaxation stops, often at its first step in the second functional, once it is predicted to gain under 4 meV more in the first or 8 meV in the second, and that gain is counted. One that runs out of steps may have up to 50 meV left. The size correction (after Kumagai and Oba) uses a static permittivity of 5.8 to 11.4 by axis.", "The remaining notes are on the crystal's structure and ground state.", "The gap in r²SCAN+rVV10 is typically 20 to 30% too narrow, by our tests."], "caution": "Some of these results are doubtful; see the notes after them.", "structure": {"cell": {"a": 3.861, "b": 20.722, "c": 6.328}, "sites": [["Y", "4b", 0.25, 0.1698, 0], ["Ga", "4b", 0.25, 0.3834, 0.0646], ["S", "4b", 0.25, 0.0713, 0.7063], ["S", "4b", 0.25, 0.2822, 0.2301], ["S", "4b", 0.25, 0.39, 0.7133]], "relaxed_in": "r²SCAN+rVV10", "starting_structure": "a calculated one from the Alexandria database"}, "values": {"host_band_gap_eV": 2.85, "stable_charges": [1, 0, -1, -2], "transition_levels": [{"charges": "+1/0", "above_valence_band_eV": 0.36, "below_conduction_band_eV": 2.49}, {"charges": "0/-1", "above_valence_band_eV": 1.14, "below_conduction_band_eV": 1.71}, {"charges": "-1/-2", "above_valence_band_eV": 2.6, "below_conduction_band_eV": 0.24}], "formation_energy_with_fermi_level_at_valence_band_top_eV": {"+1": 1.18, "0": 1.54, "-1": 2.68, "-2": 5.28, "-3": 8.82}, "formation_energy_with_fermi_level_in_mid_gap_eV": 1.26, "growth_for_these_energies": {"favours_the_defect": "most", "chemical_potentials_from_elements_at_0_K_eV": {"Ni": -0.94, "Ga": -1.71}, "in_equilibrium_with": ["the phases into which the crystal would decompose, in its place", "solid Ga₂S₃ from the Materials Project", "solid NiS₂ from the Materials Project", "solid NiGa₂S₄ from the Materials Project"]}, "unpaired_electrons": {"+1": 2, "0": 3, "-1": 2, "-2": 1}, "capture_of_a_carrier": {"charge_before": 0, "captures": "electron", "zero_phonon_line_eV": 1.71, "relaxation_energy_eV": 0.52, "mean_phonon_energy_meV": 35, "huang_rhys_factor": 14.9, "classical_barrier_to_nonradiative_capture_eV": 0.69, "emission_peak_if_radiative_eV": 1.19, "emission_width_at_300_K_eV": 0.41}}, "ground_state": {"method": "r²SCAN+rVV10", "program": "our DFT code", "energy_above_hull_meV_per_atom": 63, "magnetic_order": "none"}, "notes_on_the_results": {"notes": ["Aligned by the mean electrostatic potential, HSE06's valence-band top lies 0.38 eV below r²SCAN+rVV10's, and its conduction-band bottom 0.24 eV above r²SCAN+rVV10's, whose gap is 2.22 eV with the supercell's settings. Unless it is said below, a deep level stays put while those edges move, so its depth changes by that edge's shift.", "At a charge of −1, with two unpaired electrons and 80% of the atoms' spin on one Ni, it has 4 S at 2.26 to 2.34 Å, where Ga had 4 S at 2.23 to 2.34 Å. At a charge of −2, with one unpaired electron and 83% of the atoms' spin on one Ni, it has 4 S at 2.29 Å, where Ga had 4 S at 2.23 to 2.34 Å, and lies 0.3 Å off the site. At a charge of 0, with three unpaired electrons and 61% of the atoms' spin on one Ni, it has 4 S at 2.16 to 2.27 Å, where Ga had 4 S at 2.23 to 2.34 Å. At a charge of +1, with two unpaired electrons and 63% of the atoms' spin on one Ni, it has 4 S at 2.14 to 2.21 Å, where Ga had 4 S at 2.23 to 2.34 Å.", "These energies put the crystal 63 meV per atom above its competing phases of other formulas, so it is taken as level with them, which narrows the chemical potentials' range or fixes them.", "At a charge of 0 the defect can capture an electron from the conduction-band bottom, which frees 1.71 eV. The atoms then move, by 2.9 amu^½ Å in mass-weighted distance, and give 0.52 eV to phonons, so the emission peaks at 1.19 eV. Of that relaxation, 0.17 eV is the correction for the cell's size, mostly for the ions' polarisation beyond it. The motion and its forces are only those within the cell. By the forces that set off that motion, the phonons' mean energy is 35 meV, and so the Huang–Rhys factor is 15. That makes the band 0.31 eV wide at half its height in the cold, and 0.41 eV at 300 K. The two states' parabolas cross 0.69 eV up, which is the classical barrier to capture without light. Any error in HSE06's gap passes into these energies. Stiff modes rule the phonons' mean energy, so the Huang–Rhys factor is a lower bound. This isn't the light of a transition within Ni's own d or f shells, which wasn't calculated. In our tests in GaN, this method's emission peaks were 0.15 to 0.9 eV too low.", "Where Ni has a partly filled d or f shell, its levels are less sure, since r²SCAN misplaces such a shell. That near the conduction-band bottom, and at so high a charge, (−1/−2) may not lie in the gap at all, given the error of the correction for the cell's size.", "With the Fermi level less than 0.20 eV below the conduction-band bottom its energy is below zero, so it would form until it had pushed the Fermi level back. No growth is in equilibrium with so unstable a crystal. Its own atoms' chemical potentials are on average 0.06 eV higher than those that are used, and one element's may be many times that, which would shift the formation energies, but not the levels.", "The size correction reaches 1.5 eV, so the energy at a charge of −3 is less sure. The level (+1/0) lies inside r²SCAN's own valence band, and would leave the gap if it moved with that edge to HSE06's. Only the nearest neighbours are listed, so longer bonds may be left out. HSE06 often makes so wide a gap too narrow, by a few tenths of an eV or, in the widest, by over 2 eV, so levels may lie further from one edge or both than is given, and one just inside the true gap may be missed. The edges' error also passes into the formation energies of charged states, and of those with a shallow or localised carrier."]}, "run_times": {"this_property": ["Our DFT code, r²SCAN single point, 2 runs (10 atoms): 8 s (36 k-points) and 15 s (144 k-points) on 4 vCPUs (AMD EPYC).", "Our DFT code, r²SCAN single point with band energies, 2 runs (10 atoms, 36 k-points): 12 s (bands at 9 k-points) and 25 s (bands at 61 k-points) on 4 vCPUs (AMD EPYC).", "Our DFT code, HSE06 single point with band energies (10 atoms, 36 k-points, bands at 1 k-point): 29 s on 16 vCPUs (AMD EPYC).", "Our DFT code, r²SCAN single point with band energies (10 atoms, 72 k-points, bands at 4 k-points): 17 s on 4 vCPUs (Intel Xeon).", "Our DFT code, r²SCAN DFPT Γ-point phonons, permittivity and Born charges with their ground state (10 atoms, 60 k-points, further k-points of its own for the field's response): 22 s on 16 vCPUs (AMD EPYC).", "pydefect, finite-size charge corrections, 28 runs: 1 to 3 s each on 4 vCPUs (AMD EPYC), summing to 57 s.", "Its runs, timed or not, include those on the perfect crystal, and any on an element, but not those behind its hull of competing phases."]}}